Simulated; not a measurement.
{"material": "amorphous Hf₃₉La₃₅Zr₂₆ oxynitride with 43% N", "family": "amorphous high-κ oxides", "design": {"base": "La", "second": "Zr", "second_percent": 26, "third": "Hf", "third_percent": 39, "fourth": null, "fourth_percent": 0, "nitrogen": 43}, "nominal_atomic_percent": {"Hf": 15.59, "La": 13.99, "N": 25.81, "O": 34.22, "Zr": 10.39}, "method": "One cell of this glass, which learned potentials quenched from the melt and DFT then relaxed. One cell's values scatter about the glass's. Springs kept the hot anions from pairing. So fast a quench leaves more disorder than a real glass has, and the composition may really crystallise or unmix. VASP then calculated the cells in r²SCAN+rVV10 at one k-point, without spin. A cell counts as relaxed if no force is over 0.15 eV/Å. A learned potential proposes how the ions follow a strain or a field, and directions in which it slides are pinned. That can leave one cell's modulus a fifth too high. The moduli are Voigt's averages, an upper bound. Neighbours are counted within 1.32 times the cation's usual distance to its three nearest anions, and their means are over the cations. The mean bond length averages each kind of bond's median. The formation energy is from the elements' crystals and molecules, whose runs had their own cutoff and k-meshes, with no correction. The electrons' responses are plain r²SCAN's. The spectrum is of independent electrons on a finer mesh, with the empty bands raised by HSE06's shift. Tauc's line is fitted where α is 30,000 to 200,000 per cm, and no gap is given where it ends well below the cells' lowest transitions. The index is at 633 nm, from ε∞ in a finite field, with that spectrum's dispersion.", "check_against_measurements": {"summary": "Against measurements on dense films and bulk glasses of oxides and oxynitrides, this method's mean error, and its root-mean-square error in a change, were: density 1% low and 5% (45 cases); Young's modulus 18% low and 21% (29 cases); index 1% high and 3% (34 cases); dielectric constant κ 3% low and 37% (76 cases); Tauc gap 13% low and 23% (31 cases, and 1 with no value). Over amorphous materials of all sorts, they were 1% high and 2% for 50 bond lengths, and 1% high and 13% for 53 coordination numbers. No formation energy or thermal conductivity was compared.", "properties": {"density": {"bar": "met", "least_change_taken_as_resolved": "12%"}, "Young's modulus": {"bar": "missed, with an error in a change of 21% (23% among films), against a bar of 11% and 64% for predicting no change", "least_change_taken_as_resolved": "26%"}, "refractive index": {"bar": "missed, with an error in a change of 4.1% among films, against a bar of 3.5% and 19% for predicting no change", "least_change_taken_as_resolved": "7%"}, "dielectric constant κ": {"bar": "missed, with an error in a change of 37% (45% among films), against a bar of 15% and 90% for predicting no change", "least_change_taken_as_resolved": "57%"}, "Tauc gap": {"bar": "missed, with an error in a change of 23%, against a bar of 9% and 39% for predicting no change", "least_change_taken_as_resolved": "26%"}, "mean bond length": {"bar": "missed, with an error in a change of 2.7% among films, against a bar of 2% and 22% for predicting no change", "least_change_taken_as_resolved": "4%"}, "mean coordination number": {"bar": "missed, with an error in a change of 13% (15% among films), against a bar of 10% and 69% for predicting no change", "least_change_taken_as_resolved": "17%"}}}, "known_limit": "In the comparison with measurements, five of nine films with much La or Zr had a calculated κ of 1.6 to 1.8 times the measured one, though two of LaLuO₃ had a third too little. So a rise in κ that comes from adding either may not be real.", "atoms_in_the_cell": {"Hf": 15, "La": 14, "N": 26, "O": 34, "Zr": 11}, "density_g_per_cm3": 7.251, "youngs_modulus_gpa": 102.201, "mean_coordination": 5.725, "mean_bond_length_angstrom": 2.264, "formation_energy_ev_per_atom": -2.78, "static_dielectric_constant": 26.075, "refractive_index": 2.408, "tauc_gap_ev": 3.14, "bulk_modulus_gpa": 90.676, "shear_modulus_gpa": 38.944, "electronic_dielectric_constant": 5.436, "hse06_gap_between_levels_at_gamma_ev": 3.296, "failures": [], "structure_from_the_learned_potential": {"cubic_cell_side_angstrom": 11.434, "positions_angstrom": {"Hf": [[6.974, 8.201, 5.07], [8.907, 1.152, 2.026], [0.514, 1.064, 4.381], [3.527, 0.569, 3.714], [2.168, 6.912, 7.604], [7.587, 3.855, 7.298], [11.179, 6.234, 10.504], [6.207, 7.156, 1.501], [7.079, 0.906, 4.991], [4.252, 10.274, 6.443], [1.372, 1.905, 1.593], [1.178, 9.632, 2.119], [1.35, 9.277, 5.566], [3.645, 4.299, 1.736], [5.286, 5.474, 9.93]], "La": [[8.439, 4.136, 0.196], [1.567, 0.822, 7.453], [6.488, 4.411, 3.719], [11.21, 8.977, 8.546], [1.911, 4.041, 5.311], [9.715, 0.933, 7.112], [9.345, 8.317, 1.072], [2.68, 3.169, 9.984], [11.036, 0.273, 10.547], [10.054, 6.714, 5.593], [3.591, 7.299, 3.819], [6.624, 1.453, 9.44], [2.928, 7.491, 11.152], [9.644, 10.011, 4.323]], "N": [[2.361, 1.547, 5.174], [1.296, 10.762, 9.267], [8.86, 10.538, 2.076], [0.408, 7.776, 6.54], [1.473, 0.108, 2.823], [3.921, 9.537, 10.68], [5.06, 0.687, 5.222], [3.896, 4.656, 11.18], [7.354, 5.078, 9.766], [6.985, 8.987, 0.777], [0.158, 10.904, 5.893], [3.434, 2.201, 2.227], [7.604, 0.209, 6.821], [2.804, 8.944, 7.037], [5.735, 3.232, 7.897], [7.848, 3.021, 5.39], [4.588, 1.439, 10.727], [9.672, 7.408, 10.0], [8.54, 8.33, 6.614], [0.414, 2.857, 3.293], [9.67, 1.046, 4.124], [4.001, 6.079, 8.443], [2.243, 5.346, 3.061], [1.219, 7.162, 9.495], [5.307, 7.097, 11.122], [4.552, 3.905, 5.288]], "O": [[5.89, 9.21, 6.54], [9.445, 10.623, 8.746], [10.66, 5.08, 4.051], [0.339, 8.786, 3.699], [9.404, 5.211, 7.439], [6.904, 8.102, 8.95], [5.825, 8.46, 3.158], [4.85, 5.91, 2.424], [10.689, 1.542, 1.032], [6.484, 10.653, 9.34], [1.514, 3.827, 0.834], [2.788, 2.869, 7.617], [10.592, 4.404, 10.057], [4.842, 11.232, 2.143], [11.105, 6.321, 1.072], [11.045, 2.792, 6.11], [7.811, 6.051, 1.49], [6.952, 1.041, 2.837], [8.826, 2.685, 8.397], [3.225, 10.033, 4.592], [7.276, 10.251, 4.418], [8.76, 3.327, 2.55], [7.603, 1.799, 0.292], [3.914, 0.224, 7.932], [6.93, 5.756, 7.024], [1.824, 1.129, 11.202], [3.021, 6.166, 5.851], [2.665, 8.408, 1.881], [11.394, 9.561, 0.594], [8.603, 7.823, 3.863], [0.078, 2.03, 8.83], [5.697, 3.562, 1.753], [5.693, 6.61, 4.992], [0.931, 5.017, 7.47]], "Zr": [[8.203, 6.6, 8.697], [10.866, 3.858, 8.092], [0.482, 4.867, 2.378], [4.907, 5.493, 6.627], [4.437, 2.3, 6.54], [3.21, 11.236, 10.03], [5.297, 1.628, 1.201], [7.654, 9.812, 7.804], [9.754, 3.179, 4.313], [5.893, 9.052, 10.475], [6.679, 10.266, 2.411]]}}, "structure_relaxed_by_dft": {"cubic_cell_side_angstrom": 11.437, "positions_angstrom": {"Hf": [[7.001, 8.204, 5.038], [8.91, 1.146, 2.029], [0.522, 1.086, 4.403], [3.53, 0.566, 3.713], [2.186, 6.941, 7.616], [7.574, 3.849, 7.308], [11.21, 6.22, 10.521], [6.203, 7.155, 1.484], [7.087, 0.929, 4.962], [4.276, 10.269, 6.443], [1.346, 1.909, 1.589], [1.192, 9.665, 2.129], [1.359, 9.317, 5.564], [3.612, 4.302, 1.741], [5.266, 5.47, 9.908]], "La": [[8.502, 4.116, 0.201], [1.566, 0.862, 7.465], [6.5, 4.436, 3.685], [11.232, 8.988, 8.581], [1.9, 4.068, 5.336], [9.722, 0.919, 7.124], [9.362, 8.269, 1.132], [2.723, 3.119, 9.99], [11.048, 0.271, 10.566], [10.1, 6.72, 5.635], [3.608, 7.316, 3.813], [6.643, 1.44, 9.468], [2.925, 7.488, 11.2], [9.632, 10.023, 4.368]], "N": [[2.382, 1.562, 5.186], [1.29, 10.77, 9.252], [8.858, 10.542, 2.082], [0.418, 7.831, 6.559], [1.477, 0.137, 2.848], [3.917, 9.531, 10.688], [5.068, 0.698, 5.22], [3.852, 4.68, 11.168], [7.346, 5.027, 9.774], [6.997, 8.977, 0.755], [0.168, 10.931, 5.922], [3.424, 2.195, 2.211], [7.66, 0.147, 6.746], [2.83, 8.958, 7.031], [5.745, 3.171, 7.921], [7.836, 3.012, 5.387], [4.589, 1.447, 10.73], [9.686, 7.379, 10.028], [8.559, 8.363, 6.546], [0.391, 2.863, 3.31], [9.659, 1.05, 4.124], [4.001, 6.07, 8.414], [2.241, 5.357, 3.078], [1.241, 7.18, 9.518], [5.299, 7.092, 11.101], [4.563, 3.923, 5.281]], "O": [[5.888, 9.167, 6.507], [9.405, 10.613, 8.763], [10.673, 5.08, 4.102], [0.35, 8.831, 3.715], [9.383, 5.201, 7.443], [6.924, 8.071, 8.937], [5.831, 8.451, 3.136], [4.808, 5.934, 2.365], [10.683, 1.569, 1.022], [6.412, 10.64, 9.277], [1.511, 3.835, 0.872], [2.774, 2.92, 7.599], [10.602, 4.4, 10.066], [4.835, 11.235, 2.147], [11.102, 6.324, 1.078], [11.058, 2.78, 6.142], [7.787, 6.023, 1.494], [6.95, 1.034, 2.813], [8.834, 2.685, 8.392], [3.23, 10.028, 4.597], [7.255, 10.243, 4.393], [8.751, 3.348, 2.564], [7.627, 1.817, 0.285], [3.894, 0.229, 7.92], [6.907, 5.749, 7.045], [1.826, 1.066, 11.242], [3.017, 6.21, 5.837], [2.672, 8.435, 1.904], [11.411, 9.55, 0.611], [8.621, 7.816, 3.809], [0.093, 2.053, 8.879], [5.66, 3.567, 1.781], [5.734, 6.591, 4.939], [0.877, 5.066, 7.441]], "Zr": [[8.208, 6.553, 8.745], [10.867, 3.85, 8.094], [0.465, 4.874, 2.408], [4.903, 5.53, 6.585], [4.43, 2.31, 6.531], [3.213, 11.219, 10.021], [5.285, 1.626, 1.222], [7.661, 9.795, 7.798], [9.748, 3.18, 4.323], [5.897, 9.034, 10.459], [6.678, 10.256, 2.401]]}}, "run_times": ["melt and quench on the learned potential PET-MAD-S 1.6 (with VASP's single points, to correct its pressure), 6 runs (100 to 103 atoms): 8,453 to 10,747 s each on 4 vCPUs (AMD EPYC).", "r²SCAN+rVV10 relaxation in VASP, 6 runs (100 to 103 atoms): 526 to 2,606 s each on 16 vCPUs (AMD EPYC, Intel Xeon).", "r²SCAN response to a field in VASP, 4 runs (100 to 103 atoms): 1,921 to 6,575 s each on 16 vCPUs (AMD EPYC, Intel Xeon).", "r²SCAN+rVV10 force constants in VASP, 4 runs (100 to 103 atoms): 1,136 to 1,842 s each on 16 vCPUs (AMD EPYC).", "r²SCAN+rVV10 elastic constants in VASP, 6 runs (100 to 103 atoms): 1,141 to 2,738 s each on 16 vCPUs (AMD EPYC, Intel Xeon).", "HSE06 levels in VASP, 4 runs (100 to 103 atoms): 411 to 868 s each on 16 vCPUs (AMD EPYC, Intel Xeon).", "r²SCAN optical spectrum in VASP, 4 runs (100 to 103 atoms): 975 to 1,408 s each on 16 vCPUs (AMD EPYC, Intel Xeon)."]}